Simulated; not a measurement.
{"formula": "Tl3BiTe", "space_group": "P2_1/m", "property": "plasma frequency and Fermi velocity", "method": {"name": "r²SCAN+rVV10", "program": "The DFT code and BoltzTraP2 26.3.1", "known_error": "In our tests on 28 metals, its plasma frequencies missed the measured ones by 13% in the median and were mostly too high, most of all in the magnets Fe and FeSn, at 1.7 and 2.6 times the measured."}, "notes": ["BoltzTraP2 interpolated the bands from 9984 irreducible k-points. The sums over the Fermi surface are at 300 K, without spin–orbit coupling. The plasma frequency is Drude's, unscreened. All electrons are taken to have one mean free path λ, which isn't calculated. Correlations that make electrons heavier are left out."], "caution": "Some of these results are doubtful; see the notes after them.", "values": {"plasma_frequency_eV": 0.86, "rms_fermi_velocity_1e5_m_per_s": 4.0, "resistivity_times_mean_free_path_1e-16_ohm_m2": 289, "lowest_plasma_frequency_eV": 0.73, "highest_plasma_frequency_eV": 1.01, "resistivity_times_mean_free_path_along_best_axis_1e-16_ohm_m2": 216, "resistivity_times_mean_free_path_along_worst_axis_1e-16_ohm_m2": 372}, "structure": {"cell": {"a": 7.176, "b": 4.598, "c": 10.287, "beta": 93.34}, "sites": [["Tl", "2e", -0.0054, 0.25, 0.1416], ["Tl", "2e", 0.2372, 0.25, 0.5619], ["Tl", "2e", 0.4919, 0.25, 0.2712], ["Bi", "2e", 0.3644, 0.25, 0.9596], ["Te", "2e", 0.8308, 0.25, 0.6686]], "relaxed_in": "r²SCAN+rVV10", "starting_structure": "a calculated one from the Alexandria database"}, "ground_state": {"method": "r²SCAN+rVV10", "program": "dft", "energy_above_hull_meV_per_atom": 33, "magnetic_order": "none"}, "notes_on_the_results": {"notes": ["The plasma frequency is 1.01 eV at 19° from the normal to the bc plane, 0.80 along b and 0.73 at 19° from c, with a root mean square of 0.86. On their own k-mesh, these sums have 0.060 states per eV and atom at the Fermi level.", "The resistivity times λ is 216 × 10⁻¹⁶ Ω m² at 19° from the normal to the bc plane, 329 along b and 372 at 19° from c, with a harmonic mean of 289.", "In this method it has few carriers, whose number rests on a slight overlap of the bands, so these figures are only rough.", "The remaining notes are on the crystal's structure and ground state.", "Spin–orbit coupling takes the ground state's density of states at the Fermi level from 0.06 to 0.11 per eV per atom."]}, "run_times": {"this_property": ["r²SCAN+rVV10 single point with band energies, 15 runs (10 atoms, 140 k-points): from 14 s (bands at 72 k-points) to 2.5 min (bands at 2,496 k-points) on 16 vCPUs, summing to 16 min.", "BoltzTraP2, band interpolation and Boltzmann transport, 4 runs (10 atoms, 3 bands): from 3 s (72 irreducible k-points) to 6 s (1,245 irreducible k-points) on 4 vCPUs (AMD EPYC), summing to 18 s.", "BoltzTraP2, band interpolation and Boltzmann transport, 2 runs (10 atoms, 3 bands): 24 s (3,423 irreducible k-points) and 4.1 min (9,984 irreducible k-points) on 32 vCPUs.", "Together these used 6.6 vCPU-hours."]}}